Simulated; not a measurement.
{"formula": "Cs3YTh2Te6", "space_group": "C2/m", "property": "Bader charges", "method": {"name": "r²SCAN+rVV10, with Bader's analysis of the density", "program": "our DFT code", "known_error": "In our tests on over 100 crystals, our DFT code's and VASP's mean charges of an element differed by 0.01 e in the median, and by about 0.3 e at most, in perchlorates, where our DFT code's match a calculation with all the electrons."}, "notes": ["A Bader charge is not an oxidation state: in a salt it's usually smaller, and in an alloy it also counts how the atoms share the space.", "Our own script averages the atoms' charges, and gives any maximum of the density on a bond between two like atoms of a non-metal or metalloid to those atoms.", "Electrons between the atoms, as in an electride, count as an atom's unless the density has a maximum there.", "The values leave out spin–orbit coupling."], "values": {"mean_charges_e": {"Cs": 0.73, "Y": 1.79, "Th": 1.91, "Te": -1.3}, "mean_basin_volumes_Å3": {"Cs": 39.5, "Y": 17.4, "Th": 25.5, "Te": 47.6}}, "structure": {"cell": {"a": 7.788, "b": 13.479, "c": 9.366, "beta": 106.08}, "sites": [["Cs", "2a", 0, 0, 0], ["Cs", "4g", 0, 0.3311, 0], ["Y", "2d", 0, 0.5, 0.5], ["Th", "4h", 0, 0.1661, 0.5], ["Te", "4i", 0.239, 0, 0.7001], ["Te", "8j", 0.2303, 0.3358, 0.6987]], "relaxed_in": "r²SCAN+rVV10", "starting_structure": "a calculated one from the Alexandria database"}, "ground_state": {"method": "r²SCAN+rVV10", "program": "our DFT code", "energy_above_hull_meV_per_atom": 22, "magnetic_order": "none"}, "run_times": {"this_property": ["Our DFT code, r²SCAN+rVV10 single point with Bader charges (12 atoms, 192 k-points): 58 s on 16 vCPUs (Intel Xeon)."]}}